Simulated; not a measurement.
{"formula": "K3AlTe3", "space_group": "P2_1/c", "property": "orbital make-up of the electronic states", "method": {"name": "r²SCAN+rVV10, with Löwdin's projections of the states", "program": "our DFT code", "known_error": "In our tests on 61 crystals, our DFT code and VASP agreed within 0.05 eV on a centre and 1 point on a share nine times in ten, but another choice of orbitals often changes a share by 10 to 60% of itself, and typically moves a centre by 0.1 eV, or by 0.3 for an early metal's d and 0.7 for a metal's p."}, "notes": ["Our DFT code projects the states on free atoms' orbitals, made orthogonal by Löwdin's method, and our own script averages over energy, so counts and shares are approximate.", "A shell's centre is the mean energy of the middle 80% of its filled states, over all its element's atoms, and its marks are the means around their 10% and 90% points. Its count includes its share of the bonds, so a formally empty shell has one too.", "Energies are from the valence-band top, and states are counted down to −17 eV. A shell may have gaps between its marks, so its centre is a mean and needn't be a level. Weight in a distant band can pull a mark far out, and the centre too.", "The shares of the highest filled and the lowest empty state are means over any states that are degenerate with them. Those within 0.3 eV can differ, since a flatter band nearby can outweigh that state.", "These states are calculated without spin–orbit coupling, which would split Te 5p.", "The remaining notes are on the crystal's structure and ground state.", "The gap in r²SCAN+rVV10 is typically 20 to 30% too narrow, by our tests."], "caution": "Some of these results are doubtful; see the notes after them.", "structure": {"cell": {"a": 8.586, "b": 13.561, "c": 11.178, "beta": 127.41}, "sites": [["K", "4e", 0.1342, 0.1161, 0.4762], ["K", "4e", 0.1623, 0.0937, 0.8965], ["K", "4e", 0.3761, 0.6855, 0.5849], ["Al", "4e", 0.4357, 0.0639, 0.3369], ["Te", "4e", 0.1416, 0.1857, 0.1838], ["Te", "4e", 0.3366, 0.6133, 0.87], ["Te", "4e", 0.3661, 0.5574, 0.2677]], "relaxed_in": "r²SCAN+rVV10", "starting_structure": "a calculated one from the Materials Project"}, "values": {"filled_shells": {"K 3p": {"electrons_per_atom": 6.0, "centre_eV": -13.73, "lower_mark_eV": -13.9, "upper_mark_eV": -13.6}, "Al 3p": {"electrons_per_atom": 1.9, "centre_eV": null, "lower_mark_eV": null, "upper_mark_eV": -1.5}, "Te 5s": {"electrons_per_atom": 1.7, "centre_eV": -9.87, "lower_mark_eV": -10.7, "upper_mark_eV": -7.5}, "Te 5p": {"electrons_per_atom": 4.9, "centre_eV": -1.19, "lower_mark_eV": -3.2, "upper_mark_eV": -0.3}}, "shares_within_0.3_eV_of_the_valence_band_top_percent": {"Te 5p": 96, "the rest": 3}, "shares_within_0.3_eV_of_the_conduction_band_bottom_percent": {"Te 5p": 25, "Al 3p": 8, "Te 5s": 1, "the rest": 65}, "shares_of_the_highest_filled_state_percent": {"Te 5p": 98, "the rest": 2}, "shares_of_the_lowest_empty_state_percent": {"Te 5p": 24, "Al 3p": 4, "Te 5s": 1, "the rest": 71}}, "ground_state": {"method": "r²SCAN+rVV10", "program": "our DFT code", "energy_above_hull_meV_per_atom": 0, "magnetic_order": "none"}, "notes_on_the_results": {"notes": ["Part of Al 3p lies far down, among the s bands, which pull its lower mark down to −10.2 eV, and can pull its centre too, which comes out at −4.32 eV, so neither is given as a value.", "The highest energy at which K 3p holds most of the states is −13.54 eV, and the next band begins 2.50 eV above that.", "The rest of the states lies in shells that aren't named, such as most elements' outer s, or in no orbital, as between the atoms. At the conduction-band bottom it is so large that the named shells are a poor description. Most metals' empty p shells aren't projected on, so their neighbours' counts and shares take in part of that weight."]}, "run_times": {"this_property": ["Our DFT code, r²SCAN+rVV10 single point with density of states (28 atoms, 3×3×3 k-mesh, 196-point k-mesh for the density of states): 2.6 min on 16 vCPUs (AMD EPYC)."]}}